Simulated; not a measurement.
{"formula": "In2Ga", "space_group": "I4/mcm", "property": "relaxed structure and formation energy", "method": {"name": "r²SCAN", "program": "dft", "known_error": "On alloys and other crystals with few anions or none in our tests, it missed measured formation enthalpies by 0.05 eV per atom and volumes by 1.5% on average. Its competing phases and elements may have used any of our builds. Put on one zero, their energies agreed within 0.13 meV per atom in nine of ten, but about one magnetic run in fifty ended in another state."}, "notes": ["A learned potential took the relaxation's first steps, and DFT finished it. No distortion of lower symmetry was looked for, except any that an order of spins or orbitals brings, so the crystal may be unstable against one.", "The hull is built from a list of measured and predicted phases of these elements, in the same method. Most of those were relaxed by a learned potential and then loosely by DFT, which in a few left the potential's cell as it was.", "The states at the Fermi level are averaged over about 0.1 eV.", "The formation energy is relative to tetragonal In and α-Ga.", "Our list of phases has no other structure of this formula, so none was compared."], "structure": {"cell": {"a": 7.127, "c": 5.623}, "sites": [["In", "8h", 0.154, 0.654, 0], ["Ga", "4a", 0, 0, 0.25]], "relaxed_in": "r²SCAN", "before_relaxation": {"source": "a calculated one from the Alexandria database", "space_group": "I4/mcm", "cell": {"a": 7.387, "c": 5.434}, "sites": [["In", "8h", 0.1533, 0.6533, 0], ["Ga", "4a", 0, 0, 0.25]]}}, "values": {"formation_energy_eV_per_atom": 0.041, "energy_above_hull_meV_per_atom": 54, "cohesive_energy_eV_per_atom": 2.5, "band_gap_eV": 0.0, "states_at_fermi_level_per_eV_per_atom": 0.39, "unenhanced_sommerfeld_coefficient_mJ_per_K2_per_mol_of_atoms": 0.92, "density_g_per_cm3": 6.96, "volume_Å3_per_atom": 23.8, "magnetic_order": "none", "dimensions_of_bonding": 3, "is_polar": false, "nearest_neighbours_Å": {"Ga–Ga": 2.81, "In–Ga": 3.04}, "neighbours": {"In": "4 Ga at 3.04 Å and 7 In (1 at 3.10, 2 at 3.41 and 4 at 3.57 Å)", "Ga": "2 Ga at 2.81 Å and 8 In at 3.04 Å"}, "lowest_mixture_of_other_formulas": [{"formula": "In", "space_group": "Cmce", "share_of_atoms": 0.667, "formation_energy_eV_per_atom": -0.019, "lies_below_the_elements_reference": true, "structure_is_by_analogy": true}, {"formula": "Ga", "share_of_atoms": 0.333}], "energy_above_that_mixture_meV_per_atom": 54}, "notes_on_the_results": {"notes": ["The relaxed crystal is itself among the listed phases, one from Alexandria.", "No moments survive from a start with parallel spins."]}, "run_times": {"relaxation_and_ground_state": ["The learned potential PET-MAD, first guess at the structure, which DFT may not use (6 atoms): 25 s on 4 vCPUs (AMD EPYC).", "r²SCAN single point, 4 runs (6 atoms): from 6 s (256 k-points, light settings) to 12 s (256 k-points, spin-polarised, light settings) on 4 vCPUs (AMD EPYC), summing to 38 s.", "r²SCAN relaxation (6 atoms, 256 k-points, 4 steps): 12 s on 4 vCPUs (AMD EPYC).", "r²SCAN relaxation (6 atoms, 9×9×9 k-mesh, 4 steps): 4 s on 16 vCPUs (AMD EPYC).", "r²SCAN single point with band energies (6 atoms, 7×7×7 k-mesh, bands at 150 k-points): 14 s on 4 vCPUs (AMD EPYC).", "Together these used 7.0 vCPU-minutes."]}}